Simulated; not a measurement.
{"formula": "C17H12BrFN2O2", "space_group": "P-1", "property": "orbital make-up of the electronic states", "method": {"name": "r²SCAN+rVV10, with Löwdin's projections of the states", "program": "our DFT code", "known_error": "In our tests on 61 crystals, our DFT code and VASP agreed within 0.05 eV on a centre and 1 point on a share nine times in ten, but another choice of orbitals often changes a share by 10 to 60% of itself, and typically moves a centre by 0.1 eV, or by 0.3 for an early metal's d and 0.7 for a metal's p."}, "notes": ["Our DFT code projects the states on free atoms' orbitals, made orthogonal by Löwdin's method, and our own script averages over energy, so counts and shares are approximate.", "A shell's centre is the mean energy of the middle 80% of its filled states, over all its element's atoms, and its marks are the means around their 10% and 90% points. Its count includes its share of the bonds, so a formally empty shell has one too.", "Energies are from the valence-band top, and states are counted down to −12 eV. A shell may have gaps between its marks, so its centre is a mean and needn't be a level. Weight in a distant band can pull a mark far out, and the centre too.", "The shares of the highest filled and the lowest empty state are means over any states that are degenerate with them. Those within 0.3 eV can differ, since a flatter band nearby can outweigh that state.", "The rest of the states lies in shells that aren't named, such as most elements' outer s, or in no orbital, as between the atoms.", "These states are calculated without spin–orbit coupling, which would split Br 4p.", "The remaining notes are on the crystal's structure and ground state.", "In a crystal of molecules, the gap in r²SCAN+rVV10 was typically 35 to 45% narrower than by G₀W₀ in our tests."], "caution": "Some of these results are doubtful; see the notes after them.", "values": {"filled_shells": {"C 2p": {"electrons_per_atom": 2.7, "centre_eV": -5.33, "lower_mark_eV": -9.8, "upper_mark_eV": -1.4}, "H 1s": {"electrons_per_atom": 0.7, "centre_eV": -6.23, "lower_mark_eV": -10.2, "upper_mark_eV": -3.5}, "O 2p": {"electrons_per_atom": 4.6, "centre_eV": -4.0, "lower_mark_eV": -7.3, "upper_mark_eV": -1.5}, "N 2p": {"electrons_per_atom": 3.3, "centre_eV": -6.0, "lower_mark_eV": -10.6, "upper_mark_eV": -1.5}, "Br 4p": {"electrons_per_atom": 5.0, "centre_eV": -2.69, "lower_mark_eV": -5.8, "upper_mark_eV": -1.1}, "F 2p": {"electrons_per_atom": 5.2, "centre_eV": -6.26, "lower_mark_eV": -9.3, "upper_mark_eV": -3.5}}, "shares_within_0.3_eV_of_the_valence_band_top_percent": {"C 2p": 69, "N 2p": 14, "O 2p": 13, "F 2p": 3, "the rest": 1}, "shares_within_0.3_eV_of_the_conduction_band_bottom_percent": {"C 2p": 78, "O 2p": 17, "F 2p": 1, "N 2p": 1, "the rest": 3}, "shares_of_the_highest_filled_state_percent": {"C 2p": 71, "N 2p": 13, "O 2p": 12, "F 2p": 3, "the rest": 1}, "shares_of_the_lowest_empty_state_percent": {"C 2p": 80, "O 2p": 14, "F 2p": 2, "N 2p": 1, "the rest": 3}}, "structure": {"cell": {"a": 4.788, "b": 11.176, "c": 14.373, "alpha": 81.59, "beta": 81.38, "gamma": 75.04}, "sites": [["C", "2i", 0.0316, 0.1026, 0.1886], ["C", "2i", 0.0459, 0.2145, 0.3934], ["C", "2i", 0.0183, 0.2229, 0.1436], ["C", "2i", 0.1311, 0.7331, 0.935], ["C", "2i", 0.1076, 0.9738, 0.8459], ["C", "2i", 0.1923, 0.0577, 0.2743], ["C", "2i", 0.1695, 0.3406, 0.7311], ["C", "2i", 0.1773, 0.7699, 0.5231], ["C", "2i", 0.1817, 0.4504, 0.7626], ["C", "2i", 0.191, 0.9418, 0.5869], ["C", "2i", 0.2288, 0.672, 0.4728], ["C", "2i", 0.2637, 0.8121, 0.9689], ["C", "2i", 0.255, 0.932, 0.9252], ["C", "2i", 0.3609, 0.2978, 0.654], ["C", "2i", 0.3789, 0.519, 0.72], ["C", "2i", 0.4324, 0.5245, 0.3572], ["C", "2i", 0.4357, 0.6354, 0.3921], ["H", "2i", 0.0085, 0.2915, 0.7665], ["H", "2i", 0.139, 0.64, 0.9703], ["H", "2i", 0.0875, 0.6096, 0.4998], ["H", "2i", 0.1005, 0.0672, 0.811], ["H", "2i", 0.1282, 0.2825, 0.1698], ["H", "2i", 0.2428, 0.9562, 0.288], ["H", "2i", 0.2785, 0.4709, 0.3909], ["H", "2i", 0.3948, 0.0879, 0.2648], ["H", "2i", 0.3445, 0.2128, 0.6304], ["H", "2i", 0.3585, 0.993, 0.9522], ["H", "2i", 0.3856, 0.604, 0.7464], ["H", "2i", 0.4736, 0.8908, 0.4685], ["O", "2i", 0.2161, 0.278, 0.3594], ["O", "2i", 0.2607, 0.0348, 0.6022], ["N", "2i", 0.0244, 0.108, 0.3589], ["N", "2i", 0.3041, 0.8701, 0.5149], ["Br", "2i", 0.4552, 0.7553, 0.0796], ["F", "2i", -0.006, 0.4912, 0.8374]], "relaxed_in": "r²SCAN+rVV10", "starting_structure": "a measured one from the Crystallography Open Database"}, "ground_state": {"method": "r²SCAN+rVV10", "program": "our DFT code", "energy_above_hull_meV_per_atom": 270, "magnetic_order": "none"}, "notes_on_the_results": {"notes": ["What a shell has below the lowest energy that is counted, as in the 2s bands of N, O and F, is left out, so its count can be short. That limit may run through a band here, so the marks and centres of H 1s and N 2p may depend on it.", "The remaining notes are on the crystal's structure and ground state.", "Its volume ends 6% smaller and its cell's a ends 7% shorter than in the measured structure from which it began. The calculation leaves out thermal and zero-point expansion."]}, "run_times": {"this_property": ["Our DFT code, r²SCAN+rVV10 single point with density of states (70 atoms, 54 k-points, 288-point k-mesh for the density of states): 6.2 min on 16 vCPUs (Intel Xeon)."]}}